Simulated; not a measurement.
{"formula": "FeSn2F6", "space_group": "P-1", "property": "effective masses", "method": {"name": "r²SCAN+U+rVV10 without spin–orbit coupling or phonons, as the bare bands' conductivity masses, averaged over each edge's carriers at 300 K", "program": "The DFT code and BoltzTraP2 26.3.1"}, "notes": ["A carrier's mass is the harmonic mean over directions.", "The distance to the next band is the least at one k-point, among the states within 0.1 eV of the edge.", "Spin–orbit coupling on its heavy atoms can change the masses markedly.", "The moments are held in their order, which a real crystal may have lost at 300 K. Another order, even of nearly the same energy, can halve or double a heavy mass.", "Values are capped at 50 mₑ. A heavier mass is only rough, and the interpolation's noise can make it far too light.", "These masses can depend strongly on the U, and with the same U two codes differed by a quarter in one of our tests. Real carriers in such a crystal may hop as small polarons, which are left out.", "The remaining notes are on the crystal's structure and ground state.", "In our tests on five chlorides and bromides, the gap in r²SCAN with a U was up to 1.5 eV too narrow. We have tested no fluoride, whose gap may be several eV too narrow.", "r²SCAN+U+rVV10 can choose the wrong magnetic order, or give one to a crystal that really has none."], "caution": "Some of these results are doubtful; see the notes after them.", "values": {"electron_mass_mₑ": 1.1, "electron_masses_by_direction_mₑ": {"at 20° from the normal to the ac plane": 0.82, "at 13° from the normal to the bc plane": 0.95, "at 15° from c": 1.9}, "electron_mass_within_layers_mₑ": 1.1, "electron_density_of_states_mass_mₑ": 1.8, "effective_density_of_conduction_states_at_300_K_per_cm3": 5.9e+19, "distance_to_the_next_conduction_band_of_its_spin_eV": 0.24, "hole_mass_mₑ": "over 50", "hole_masses_by_direction_mₑ": {"at 10° from [1−10]": 43, "at 11° from the normal to the ab plane": "over 50", "at 25° from [110]": "over 50"}, "hole_mass_within_layers_mₑ": "over 50", "hole_density_of_states_mass_mₑ": 25, "effective_density_of_valence_states_at_300_K_per_cm3": 3.1e+21, "distance_to_the_next_valence_band_of_its_spin_eV": 0.66}, "structure": {"cell": {"a": 4.205, "b": 5.938, "c": 5.981, "alpha": 61.4, "beta": 90.04, "gamma": 89.73}, "sites": [["Fe", "1a", 0, 0, 0], ["Sn", "2i", 0.1612, 0.3372, 0.3306], ["F", "2i", 0.2021, 0.3699, 0.8879], ["F", "2i", 0.2054, 0.8896, 0.7634], ["F", "2i", 0.2007, 0.7378, 0.3666]], "relaxed_in": "r²SCAN+U+rVV10 (U = 2.5 eV on Fe)", "starting_structure": "a calculated one from the Alexandria database"}, "ground_state": {"method": "r²SCAN+U+rVV10", "program": "dft", "energy_above_hull_meV_per_atom": 81, "magnetic_order": "antiferromagnetic"}, "notes_on_the_results": {"notes": ["Holes: 43.4 mₑ at 10° from [1−10], 110 at 11° from the normal to the ab plane and 210 at 25° from [110], with a harmonic mean of 82. Within the layers the mass runs from 55 mₑ at 10° from b to 110 at 10° from the normal to the ab plane, with a harmonic mean of 74. Their density-of-states mass, with all bands and valleys, is 24.7 mₑ. At the edge's own wavevector, the next band of its spin lies 0.75 eV lower. Among the states within 0.1 eV of the edge, that vertical distance falls to about 0.66 eV.", "The magnetic cell is twice as large as the crystal's primitive cell. That folds the bands, so the next band can be the same one, brought from another wavevector.", "The remaining notes are on the crystal's structure and ground state.", "Another structure of this formula, one from Alexandria in space group P2_1/c, lies 34 meV per atom below the crystal."], "on_the_method": {"known_error": "We have no test on magnets or on bands as narrow as its holes', whose masses depend strongly on the functional and the U, and whose real carriers often hop as small polarons."}}, "run_times": {"this_property": ["r²SCAN+U+rVV10 single point with band energies, 6 runs (18 atoms, 150 k-points, spin-polarised): from 27 s (bands at 2 k-points) to 64 s (bands at 320 k-points) on 16 vCPUs (AMD EPYC), summing to 4.7 min.", "BoltzTraP2, band interpolation and Boltzmann transport (18 atoms, 6 bands, 626 irreducible k-points): 11 s on 4 vCPUs (Intel Xeon).", "Together these used 76 vCPU-minutes."]}}